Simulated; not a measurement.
{"formula": "PtRhSe4", "space_group": "P2/m", "property": "one free layer's structure and bands, and the energy to peel it off the crystal", "method": {"name": "r²SCAN+rVV10", "program": "dft", "known_error": "Layers with moments or a Hubbard U are all but untested against measurement, and in our tests of r²SCAN+rVV10 on others its exfoliation energies lay within the wide scatter of measurements for three crystals and 35% under the one measurement for a fourth, and of gapless layers only graphene has been compared, whose work function it put 0.3 eV too low."}, "notes": ["Energies are for each Å² that the layer has in the crystal.", "The layer's values leave out spin–orbit coupling.", "r²SCAN can give a metal moments that the real one lacks, so the layer's may be false, and so may the bands that it has with them.", "The shortest contact between the crystal's layers is Se–Se.", "The layer was relaxed with about 14 Å of vacuum between its images, keeping its symmetry, and wasn't tested for distortions or unstable vibrations. Its cell is converged to about 0.3% by its stress, with any steps made between relaxations in fixed cells.", "The space group and the ground state are the bulk crystal's, as are the sizes of the errors in the later notes, though their warnings about the method hold for the layer too."], "caution": "Some of these results are doubtful; see the notes after them.", "structure": {"free_layer": {"layer_group_in_its_standard_setting": "p2/m11", "cell": {"a": 3.53, "b": 6.357, "gamma": 90.0}, "columns": ["element", "x", "y", "height_Å"], "atoms": [["Pt", 0.0, 0.0, 0.0], ["Rh", 0.5, 0.5, 0.0], ["Se", 0.0, 0.672, -1.376], ["Se", 0.5, 0.1756, -1.376], ["Se", 0.0, 0.328, 1.376], ["Se", 0.5, 0.8244, 1.376]], "relaxed_in": "r²SCAN+rVV10"}, "bulk_crystal": {"cell": {"a": 5.016, "b": 3.705, "c": 6.426, "beta": 90.06}, "sites": [["Pt", "1a", 0, 0, 0], ["Rh", "1f", 0, 0.5, 0.5], ["Se", "2m", 0.2554, 0, 0.663], ["Se", "2n", 0.2556, 0.5, 0.171]], "relaxed_in": "r²SCAN+rVV10", "starting_structure": "a calculated one from the Alexandria database"}}, "values": {"exfoliation_energy_meV_per_Å2": 46.0, "exfoliation_energy_meV_per_atom": 182, "layer_band_gap_eV": 0.0, "layer_states_at_fermi_level_per_eV_per_atom": 0.94, "layer_work_function_eV": 5.82, "layer_magnetic_order": "ferromagnetic", "layer_net_moment_μB_per_formula_unit": 0.33, "layer_thickness_between_outermost_nuclei_Å": 2.75, "layer_strain_when_freed_percent": {"least": -4.7, "greatest": -1.1}, "layer_spacing_in_the_crystal_Å": 5.02, "shortest_contact_between_layers_Å": 3.23}, "ground_state": {"method": "r²SCAN+rVV10", "program": "dft", "energy_above_hull_meV_per_atom": 18, "magnetic_order": "none"}, "notes_on_the_results": {"notes": ["Unlike the crystal, the free layer has moments, from a start with parallel spins, which alone was tried."]}, "run_times": {"this_property": ["r²SCAN+rVV10 single point, 13 runs (6 atoms): from 13 s (144 k-points, spin-polarised, cell with vacuum) to 44 s (1,755 k-points) on 16 vCPUs (AMD EPYC), summing to 4.5 min.", "r²SCAN+rVV10 single point (6 atoms, 135 k-points, cell with vacuum): 17 s on 4 vCPUs (AMD EPYC).", "r²SCAN+rVV10 relaxation in a fixed cell, 9 runs (6 atoms, 135 k-points, spin-polarised, cell with vacuum): from 15 s (4 steps) to 25 s (5 steps) on 16 vCPUs (AMD EPYC), summing to 3.0 min.", "r²SCAN+rVV10 single point with band energies, 2 runs (6 atoms, 144 k-points, spin-polarised, cell with vacuum): 26 s (bands at 50 k-points) and 27 s (bands at 182 k-points) on 16 vCPUs (AMD EPYC).", "Together these used 2.3 vCPU-hours."]}}